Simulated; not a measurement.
{"formula": "GaAl4Sb5", "space_group": "Imm2", "property": "surface energy and band edges", "of": {"face": "(0 1 0)", "terminations": ["GaSb, with AlSb at 2.16 Å beneath it as cut", "AlSb, with AlSb at 2.18 Å, AlSb at 4.36 Å and AlSb at 6.54 Å beneath it as cut"]}, "method": {"name": "r²SCAN+rVV10 on a slab, with HSE06 for the band edges that are marked so", "program": "dft", "known_error": "In our tests on ten faces, ionisation energies were on average 0.4 eV off in HSE06 and 0.8 in r²SCAN, and up to 1.1 and 1.7 too low (MgO), and seven faces' affinities 0.3 and 0.4 eV off on average, and up to 0.9 and 1.2; the surface energy is untested."}, "notes": ["The band edges are the crystal's own, and leave out the face's states in the gap, which either side may hold.", "The cut breaks 3.7 Al–Sb (2.66 Å) and 3.7 Ga–Sb (2.65 Å) bonds per nm², for the two new faces together.", "The slab's two sides differ, so its energy and stress are their means, and any pair of numbers is in the order of the terminations.", "The slab is bare and stoichiometric. A learned potential (PET-OMat) chose its cut and starting positions, from which r²SCAN+rVV10 relaxed it, with its middle held. A reconstruction may have been missed.", "The remaining notes are on the crystal's structure and ground state.", "The gap in r²SCAN+rVV10 is typically 20 to 30% too narrow, by our tests.", "With spin–orbit coupling a gap in r²SCAN+rVV10 is usually too narrow, so it needn't be nearer the real one than the gap without."], "structure": {"cell": {"a": 4.35, "b": 21.729, "c": 6.142}, "sites": [["Ga", "2a", 0, 0, 0], ["Al", "4d", 0, 0.1996, 0.0005], ["Al", "4d", 0, 0.4004, 0.0001], ["Sb", "2b", 0, 0.5, 0.7476], ["Sb", "4d", 0, 0.0994, 0.7503], ["Sb", "4d", 0, 0.2999, 0.7506]], "relaxed_in": "r²SCAN+rVV10", "starting_structure": "a calculated one from the Materials Project", "slab": {"atoms": 20, "thickness_A": 21.7, "surface_cell": {"a": 4.35, "b": 6.14, "gamma": 90.0}}}, "values": {"mean_surface_energy_J_per_m2": 0.72, "ionisation_energy_eV": [4.96, 4.96], "electron_affinity_eV": [3.68, 3.68], "ionisation_energy_hse06_eV": [5.1, 5.11], "electron_affinity_hse06_eV": [3.49, 3.5], "empty_surface_states_below_conduction_bottom_eV": 0.49, "mean_tensile_surface_stress_averaged_over_directions_N_per_m": 0.5, "outer_atoms_move_out_from_slab_middle_A": [{"Ga": -0.52, "Sb": 0.25}, {"Al": -0.53, "Sb": 0.25}]}, "ground_state": {"method": "r²SCAN+rVV10", "program": "dft", "energy_above_hull_meV_per_atom": 1, "magnetic_order": "none"}, "notes_on_the_results": {"notes": ["The values leave out spin–orbit coupling, which takes the crystal's gap from 1.28 to 1.06 eV, and can move both band edges.", "Another cut of this face gives 0.76 J/m²."]}, "run_times": {"this_property": ["The learned potential PET-OMat, first guess at the structure, which DFT may not use (10 atoms): 8 s on 4 vCPUs (Intel Xeon).", "The learned potential PET-OMat, screening and relaxations of candidate slabs, 3 runs (at most 128 atoms): from 67 s (1 face) to 3.6 min (14 faces) on 16 vCPUs, summing to 6.5 min.", "r²SCAN+rVV10 single point (20 atoms, 20 k-points, cell with vacuum): 13 s on 16 vCPUs (AMD EPYC).", "r²SCAN+rVV10 single point, 6 runs: from 10 s (10 atoms, 60 k-points) to 61 s (20 atoms, 35 k-points, cell with vacuum) on 4 vCPUs, summing to 2.5 min.", "r²SCAN+rVV10 relaxation in a fixed cell, 3 runs (cell with vacuum, 4 steps): from 22 s (10 atoms, 12 k-points) to 67 s (20 atoms, 24 k-points) on 4 vCPUs (Intel Xeon 6975P-C), summing to 1.9 min.", "r²SCAN+rVV10 single point with band energies, 2 runs: 14 s (10 atoms, 64 k-points, bands at 1 k-point) and 82 s (20 atoms, 35 k-points, bands at 26 k-points, cell with vacuum) on 4 vCPUs (Intel Xeon 6975P-C).", "r²SCAN+rVV10 single point with band energies, 3 runs (cell with vacuum): from 33 s (20 atoms, 35 k-points, bands at 26 k-points) to 17 min (80 atoms, 35 k-points, bands at 17 k-points) on 16 vCPUs (Intel Xeon), summing to 24 min.", "HSE06 single point with band energies (10 atoms, 64 k-points, bands at 5 k-points): 39 s on 16 vCPUs (AMD EPYC).", "r²SCAN+rVV10 single point, 4 runs (10 atoms): from 12 s (12 k-points, cell with vacuum) to 64 s (120 k-points) on 4 vCPUs (Intel Xeon), summing to 1.9 min.", "r²SCAN+rVV10 single point, 25 runs: from 15 s (20 atoms, 30 k-points) to 8.6 min (80 atoms, 35 k-points, cell with vacuum) on 16 vCPUs (Intel Xeon), summing to 74 min.", "HSE06 single point, 6 runs (cell with vacuum): from 14 s (10 atoms, 12 k-points) to 22 min (60 atoms, 6 k-points) on 16 vCPUs (Intel Xeon), summing to 39 min.", "r²SCAN+rVV10 relaxation in a fixed cell, 12 runs (cell with vacuum): from 24 s (20 atoms, 24 k-points, 5 steps) to 38 min (80 atoms, 20 k-points, 20 steps) on 16 vCPUs (Intel Xeon), summing to 85 min.", "r²SCAN+rVV10 single point with band energies (10 atoms, 25 k-points, bands at 1 k-point): 6 s on 4 vCPUs (Intel Xeon 6975P-C).", "Together these used 62 vCPU-hours.", "These runs were for 7 cuts of its faces together."]}}